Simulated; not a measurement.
{"formula": "AuGa", "space_group": "Cmcm", "property": "Bader charges", "method": {"name": "r²SCAN, with Bader's analysis of the density", "program": "our DFT code", "known_error": "In our tests on over 100 crystals, our DFT code's and VASP's mean charges of an element differed by 0.01 e in the median, and by about 0.3 e at most, in perchlorates, where our DFT code's match a calculation with all the electrons."}, "notes": ["A Bader charge is not an oxidation state: in a salt it's usually smaller, and in an alloy it also counts how the atoms share the space.", "Our own script averages the atoms' charges, and gives any maximum of the density on a bond between two like atoms of a non-metal or metalloid to those atoms.", "Electrons between the atoms, as in an electride, count as an atom's unless the density has a maximum there.", "The values leave out spin–orbit coupling."], "structure": {"cell": {"a": 3.23, "b": 9.33, "c": 4.93}, "sites": [["Au", "4c", 0, 0.0877, 0.25], ["Ga", "4c", 0, 0.809, 0.25]], "relaxed_in": "r²SCAN", "starting_structure": "a calculated one from the Alexandria database"}, "values": {"mean_charges_e": {"Au": -0.65, "Ga": 0.65}, "mean_basin_volumes_Å3": {"Au": 22.9, "Ga": 14.3}}, "ground_state": {"method": "r²SCAN", "program": "our DFT code", "energy_above_hull_meV_per_atom": 34, "magnetic_order": "none"}, "notes_on_the_results": {"notes": ["The remaining notes are on the crystal's structure and ground state.", "The crystal's relaxation began in space group P2_1/m with 4 atoms in the primitive cell, and ended within 0.03 Å of the higher symmetry of space group Cmcm.", "The crystal lies 34 meV per atom above another structure of this formula, a measured one (COD 9008926) in space group Pnma."]}, "run_times": {"this_property": ["Our DFT code, r²SCAN single point with Bader charges (4 atoms, 2,940 k-points): 14 s on 16 vCPUs (Intel Xeon)."]}}